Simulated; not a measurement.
{"formula": "Pd2ZrSn", "space_group": "Fm-3m", "property": "relaxed structure and ground state", "method": {"name": "revPBE+D3", "program": "dft", "in_general": "The crystal is relaxed with density functional theory in a plane-wave PAW code, using revPBE+D3, with spin. That is revPBE, a GGA functional, with the D3(BJ) correction for dispersion forces. DFT starts from a learned potential's guess (PET-MAD or PET-OMat) where that lies near the starting structure, and from the starting structure too where the guess goes far. A few collinear magnetic orders are tried wherever a moment survives, and the relaxation keeps the starting symmetry unless such an order lowers it. All this is at 0 K, for perfectly ordered crystals, without zero-point energy, spin–orbit coupling or a Hubbard U."}, "values": {"volume_Å3_per_atom": 17.31, "density_g_per_cm3": 10.14, "formation_energy_eV_per_atom": -0.784, "band_gap_eV": 0.0, "magnetic_order": "none"}, "structure": {"cell": {"a": 6.519}, "sites": [["Pd", "8c", 0.25, 0.25, 0.25], ["Zr", "4a", 0, 0, 0], ["Sn", "4b", 0.5, 0.5, 0.5]], "relaxed_in": "revPBE+D3", "starting_structure": "a calculated one from the Materials Cloud three-dimensional crystals database, as copied in the data set Massive Atomic Diversity", "before_relaxation": {"space_group": "Fm-3m", "cell": {"a": 6.542}, "sites": [["Pd", "8c", 0.25, 0.25, 0.25], ["Zr", "4a", 0, 0, 0], ["Sn", "4b", 0.5, 0.5, 0.5]]}}, "notes_on_the_results": {"notes": ["Relaxed Pd₂ZrSn: space group Fm-3m, 4 atoms in the primitive cell, 17.31 Å³ per atom, 10.14 g/cm³", "Neighbours: Pd has 4 Zr at 2.82 Å, 4 Sn at 2.82 Å and 6 Pd at 3.26 Å. Zr has 8 Pd at 2.82 Å and 6 Sn at 3.26 Å. Sn has 8 Pd at 2.82 Å and 6 Zr at 3.26 Å.", "Formation energy: −0.784 eV per atom, from fcc Pd (space group Fm-3m), hcp Zr (space group P6_3/mmc) and white Sn (space group I4_1/amd; revPBE+D3 puts this form 96 meV per atom lower than grey Sn).", "Magnetism: no moments. No lower state came from starting with parallel or opposed spins.", "Band gap (revPBE+D3): none, so it is a metal. The density of states at the Fermi level, averaged over about 0.1 eV, is 0.43 per eV per atom."]}, "run_times": {"this_calculation": ["revPBE+D3 single point, 7 runs: from 3 s (4 atoms, 5×5×5 k-mesh, spin-polarised) to 7 s (8 atoms, 256 k-points, spin-polarised, light settings) on 4 vCPUs (AMD EPYC), summing to 32 s.", "revPBE+D3 relaxation, 2 runs (4 atoms): 4 s (8×8×8 k-mesh, 5 steps) and 8 s (15×15×15 k-mesh, 4 steps) on 4 vCPUs (AMD EPYC).", "revPBE+D3 single point with band energies (4 atoms, 9×9×9 k-mesh, bands at 108 k-points): 4 s on 4 vCPUs (AMD EPYC).", "s-dftd3, D3 dispersion energies at several volumes (4 atoms): 1 s on 4 vCPUs (AMD EPYC).", "Together these used 3.3 vCPU-minutes."]}}